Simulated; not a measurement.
{"formula": "Sr2NiPt4Ga3", "space_group": "P-4m2", "property": "magnetic ground state among collinear orders", "method": {"name": "r²SCAN", "program": "dft", "known_error": "On metals of V to Ni other than oxides and halides in our tests, it told rightly whether a magnet has a net moment or is an antiferromagnet in 82 of 96, made strong magnets' net moments 14% too large on average, and gave moments to 13 of 22 that have no magnetic order. Its competing phases and elements may have used any of our builds. Put on one zero, their energies agreed within 0.13 meV per atom in nine of ten, but about one magnetic run in fifty ended in another state."}, "notes": ["The moments are spins alone, and a site's is that within a sphere whose radius is about 0.4 of its atom's shortest bond.", "A label such as Pt3 counts that element's sites, in the structure's order.", "The values with spin–orbit coupling rest on a further run, with no atom moved and the spins started along c. All the others leave it out.", "Moments that are too large can reverse the polarisation's sign, as they do in iron.", "In our tests r²SCAN made most magnetic metals' net moments too large, a few by over half. A weak moment can be several times too large, and even a large one may not be real."], "caution": "Some of these results are doubtful; see the notes after them.", "structure": {"cell": {"a": 4.214, "c": 10.698}, "sites": [["Sr", "2g", 0, 0.5, 0.2425], ["Ni", "1a", 0, 0, 0], ["Pt", "1c", 0.5, 0.5, 0.5], ["Pt", "1d", 0, 0, 0.5], ["Pt", "2g", 0, 0.5, 0.8677], ["Ga", "1b", 0.5, 0.5, 0], ["Ga", "2g", 0, 0.5, 0.6335]], "relaxed_in": "r²SCAN", "starting_structure": "a calculated one from the Alexandria database"}, "values": {"magnetic_order": "ferromagnetic", "kind_of_order_is_decided_in_this_method": false, "net_moment_μB_per_formula_unit": 0.52, "magnetisation_T": 0.032, "site_moments_μB": {"Ni": 0.49, "Pt3": 0.04}, "spin_polarisation_at_fermi_level_percent": -7, "with_spin_orbit": {"sizes_of_spin_moments_μB": {"Ni": 0.31}, "net_spin_moment_μB_per_formula_unit": 0.27}, "without_it_on_the_same_k_points": {"sizes_of_spin_moments_μB": {"Ni": 0.29}, "net_spin_moment_μB_per_formula_unit": 0.23}, "list_of_orders": [{"order": "spins opposed in half of the Ni–Ni pairs at 4.21 Å and none at 10.70 Å (0.3 μB on Ni)", "energy_meV_per_magnetic_atom": -0.8}, {"order": "parallel spins", "energy_meV_per_magnetic_atom": 0}, {"order": "spins opposed in half of the Ni–Ni pairs at 4.21 Å and all at 10.70 Å (0.3 μB on Ni)", "energy_meV_per_magnetic_atom": 7.4}, {"order": "spins opposed in none of the Ni–Ni pairs at 4.21 Å and all at 10.70 Å", "energy_meV_per_magnetic_atom": 9.0}]}, "ground_state": {"method": "r²SCAN", "program": "dft", "energy_above_hull_meV_per_atom": 54}, "notes_on_the_results": {"notes": ["By their coarse meshes of k-points, the list's energies can be several meV off.", "The polarisation is averaged over about 0.1 eV, and is negative since it favours the minority spin.", "The magnetic order is undecided, since the lowest states are too close to rank with confidence. One of them has opposed spins and no net moment, and the values are for another. DFT often gives a metal weak moments that the real one lacks, so this one's may not be real.", "This is the lowest state found from eight collinear starts. The list's distances and energies, per Ni, are from rougher runs with fewer k-points, on the structure relaxed from parallel spins. With the two compared states relaxed and with the full k-points, the best other state lies 2.9 meV per Ni higher. The list leaves out the state without moments, which lies at +10.2.", "Its states at the Fermi level have no value with spin–orbit coupling, since the ground state and the further runs with it and without it don't all have the same net moment, which may or may not be the coupling's doing."]}}